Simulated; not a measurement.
{"formula": "Mg2C3", "space_group": "Pnnm", "property": "point defect", "of": {"defect": "Si on C's site", "site": ["C", "4g", 0.207, 0.8827, 0]}, "method": {"name": "r²SCAN supercell at one k-point, searched from several starting structures in PBEsol, corrected for its size, and set against HSE06's band edges", "program": "VASP 6.6.1, with our DFT code for the band edges and the permittivity, and pydefect 0.10.1 for the correction", "known_error": "This sort of defect wasn't checked systematically, but donors' levels deeper than 0.1 eV were 0.4 eV from measured ones on average, and anion vacancies' 0.6 eV, and localised holes were up to 0.8 eV too deep; formation energies were 0.5 eV off for Schottky and Frenkel pairs, nearly all in halides, and a like calculation of neutral oxygen vacancies was 0.8 eV off."}, "notes": ["The remaining notes are on the crystal's structure and ground state.", "The gap in r²SCAN is typically 20 to 30% too narrow, by our tests."], "caution": "Some of these results are doubtful; see the notes after them.", "structure": {"cell": {"a": 5.264, "b": 6.401, "c": 3.718}, "sites": [["Mg", "4g", 0.3917, 0.2089, 0], ["C", "2a", 0, 0, 0], ["C", "4g", 0.207, 0.8827, 0]], "relaxed_in": "r²SCAN", "starting_structure": "a calculated one from the Materials Project"}, "values": {"host_band_gap_eV": 2.42, "stable_charges": [1, 0], "transition_levels": [{"charges": "+1/0", "above_valence_band_eV": 0.6, "below_conduction_band_eV": 1.83, "kind": "hole localised at the defect"}], "formation_energy_with_fermi_level_at_valence_band_top_eV": {"+2": 2.8, "+1": 2.25, "0": 2.85}, "formation_energy_with_fermi_level_in_mid_gap_eV": 2.85, "growth_for_these_energies": {"favours_the_defect": "most", "chemical_potentials_from_elements_at_0_K_eV": {"Si": -0.61, "C": 0.0}, "in_equilibrium_with": ["the phases into which the crystal would decompose, in its place", "elemental C", "elemental Mg", "solid Mg₂Si from the Materials Project"]}, "unpaired_electrons": {"+1": 1, "0": 0}}, "ground_state": {"method": "r²SCAN", "program": "our DFT code", "energy_above_hull_meV_per_atom": 59, "magnetic_order": "none"}, "notes_on_the_results": {"notes": ["Charges from +2 to −2 were calculated, in a supercell of 80 atoms whose images lie 10.5 Å apart. There, at one mean-value k-point, away from Γ, VASP relaxed 15 defect structures with PBEsol, and then, with r²SCAN, the best at each charge that the defect held. A relaxation stops, often at its first step in the second functional, once it is predicted to gain under 4 meV more in the first or 8 meV in the second, and that gain is counted. One that runs out of steps may have up to 50 meV left. The size correction (after Kumagai and Oba) uses a static permittivity of 6.7 to 14.2 by axis. Of two sites it is on the one that is lowest at a charge of 0, by 0.30 eV in PBEsol. Its other charges were started only there, and on another site its levels may differ.", "Aligned by the mean electrostatic potential, HSE06's valence-band top lies 0.37 eV below r²SCAN's, and its conduction-band bottom 0.07 eV above r²SCAN's, whose gap is 1.98 eV with the supercell's settings. Unless it is said below, a deep level stays put while those edges move, so its depth changes by that edge's shift.", "At the level (+1/0) the hole is localised on and around one Si (one with 1 C neighbour). Its energy is taken from the orbital that it empties, in the distorted cell with that orbital filled, since r²SCAN would spread it out, and moves with the valence-band top from r²SCAN to HSE06. In our tests holes that spread this far over their neighbours came out 0.2 to 0.3 eV too deep in a cell of the usual size.", "At a charge of 0, it has 1 C at 1.76 Å, where C had 1 C at 1.32 Å. At a charge of +1 the defect has the localised hole. 31% of its orbital is on one Si, with 33% in all on three C nearby. The Si's bond to C, of 1.76 Å, hardly changes. Farther out, three Mg at 2.49 to 2.56 Å move most, by 0.10 Å.", "These energies put the crystal 59 meV per atom above its competing phases of other formulas, so it is taken as level with them, which narrows the chemical potentials' range or fixes them.", "The following capture's numbers are only for information, and aren't settled, since the carrier is loosely trapped, and in GaN such a one's emission came out 0.8 eV too low. At a charge of +1 the defect can capture an electron from the conduction-band bottom, which frees 1.83 eV. The atoms then move, by 1.5 amu^½ Å in mass-weighted distance, and give 0.39 eV to phonons, so the emission peaks at 1.43 eV. Of that relaxation, 0.18 eV is the correction for the cell's size, mostly for the ions' polarisation beyond it. The motion and its forces are only those within the cell. By the forces that set off that motion, the phonons' mean energy is 63 meV, and so the Huang–Rhys factor is 6.2. That makes the band 0.37 eV wide at half its height in the cold, and 0.41 eV at 300 K. The two states' parabolas cross 1.3 eV up, which is the classical barrier to capture without light. Any error in HSE06's gap passes into these energies.", "No growth is in equilibrium with so unstable a crystal. Its own atoms' chemical potentials are on average 0.06 eV higher than those that are used, and one element's may be many times that, which would shift the formation energies, but not the levels. The supercell's shape and volume were held, and the strain around this Si reaches its images, so the formation energies may be too high or too low.", "At a charge of +2, where it isn't stable, the last carriers may be the band's own, which only so small a cell holds near the defect. An electron that might trap itself beside it wasn't sought. Only the nearest neighbours are listed, so longer bonds may be left out. HSE06 often makes so wide a gap too narrow, by a few tenths of an eV or, in the widest, by over 2 eV, so levels may lie further from one edge or both than is given, and one just inside the true gap may be missed. The edges' error also passes into the formation energies of charged states, and of those with a shallow or localised carrier."]}, "run_times": {"this_property": ["Our DFT code, r²SCAN single point (10 atoms, 72 k-points): 3 s on 4 vCPUs (AMD EPYC 9R45).", "Our DFT code, HSE06 single point with band energies (10 atoms, 90 k-points, bands at 3 k-points): 19 s on 16 vCPUs (AMD EPYC).", "Our DFT code, r²SCAN single point with band energies (10 atoms, 192 k-points, bands at 4 k-points): 8 s on 4 vCPUs (Intel Xeon Platinum 8259CL).", "Our DFT code, r²SCAN DFPT Γ-point phonons, permittivity and Born charges with their ground state (10 atoms, 120 k-points, further k-points of its own for the field's response): 36 s on 4 vCPUs (AMD EPYC).", "pydefect, finite-size charge corrections, 23 runs: 2 to 6 s each on 4 vCPUs (AMD EPYC), summing to 74 s.", "Its runs, timed or not, include those on the perfect crystal, and any on an element, but not those behind its hull of competing phases."]}}